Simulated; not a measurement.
{"formula": "Sr4OBr6", "space_group": "P6_3mc", "property": "second-order optical susceptibility", "method": {"name": "r²SCAN perturbation theory to third order, for the electrons at low frequency with the ions held, on the structure from r²SCAN+rVV10", "program": "The DFT code, with our own scripts for the figures over directions", "known_error": "In our tests on 17 crystals with gaps over 1.5 eV in r²SCAN, a main entry was typically 15% from the one measured with infrared light and at worst 3 times it, in NaNO₂, and small entries were far rougher."}, "notes": ["The response has local fields but no excitons, and keeps r²SCAN's own gap, which is about 5.1 eV on its k-mesh, though a mesh can miss the band edges.", "d is half of χ⁽²⁾, in Voigt's notation with x along a and z along c. Symmetry, and Kleinman's at low frequency, gives the entries that aren't listed, and all change sign in the inverted crystal.", "A powder's d is Kurtz and Perry's root mean square over orientations, which ignores phase matching. The largest d is a size, without its sign.", "Miller's ratio is the powder's d over the cube of the mean linear susceptibility.", "The remaining notes are on the crystal's structure and ground state.", "The gap of a halide in r²SCAN+rVV10 is typically 25 to 35% too narrow, by our tests."], "values": {"powder_d_pm_per_V": 0.26, "largest_d_with_pump_and_harmonic_polarised_alike_pm_per_V": 0.32, "light_polarised_for_that_d": "along c", "d_pm_per_V": {"d33": -0.32, "d31": 0.27}, "refractive_indices_for_light_polarised": {"across c": 1.817, "along c": 1.825}, "miller_ratio_pm_per_V": 0.021}, "structure": {"cell": {"a": 9.835, "c": 7.522}, "sites": [["Sr", "2b", "1/3", "2/3", 0], ["Sr", "6c", 0.2002, 0.7998, 0.4135], ["O", "2b", "1/3", "2/3", 0.3138], ["Br", "6c", 0.1372, 0.8628, 0.027], ["Br", "6c", 0.4665, 0.5335, 0.7096]], "relaxed_in": "r²SCAN+rVV10", "starting_structure": "a calculated one from the Materials Project"}, "ground_state": {"method": "r²SCAN+rVV10", "program": "dft", "energy_above_hull_meV_per_atom": 0, "magnetic_order": "none"}, "run_times": {"this_property": ["r²SCAN DFPT Raman tensors and χ⁽²⁾ with their ground state (22 atoms, 2×2×2 k-mesh, 36-point k-mesh for the density and further k-points of its own for the field's response): 73 s on 16 vCPUs (AMD EPYC)."]}}